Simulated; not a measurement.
{"material": "amorphous SiO₂/largely crystalline HfO₂ with an oxide layer of 75% Pr and 25% Zr", "family": "dipole layers between amorphous silica and largely crystalline hafnia", "design": {"dopant": "Zr", "codopant": "Pr", "share": 75}, "added_cations_1e14_per_cm2": {"Pr": 5.44, "Zr": 1.81}, "method": "Learned potentials made this structure. NEP89 quenched the two films, and PET-MAD relaxed them, and then, with every mass set to 25 u, melted the middle of the stack at 5000 K, held it at 3200 K for 4.5 ps, cooled it to 1400 K in 9 ps and then to 100 K, and relaxed it. r²SCAN in our DFT code at 500 eV (PAW, Γ point, dipole correction) then relaxed it for up to 12 steps, towards 0.12 eV/Å. Atoms tagged 0 stayed where the potentials put them, and those tagged 2 moved as one body. The undoped stacks' and crystalline oxides' values were calculated beforehand in our DFT code, with the same PAW files. A threshold shift is the vacuum step of a blank, which is the same stack with a layer of HfO₂, less this stack's. The learned potential is poor for open 4f shells, so it melted La in place of Pr, and only the DFT relaxation tells the two apart. There Pr is trivalent, with its 4f electrons held in the core, so their levels are left out of the gap.", "check_against_measurements": "This method missed its check: for six elements, differences between mean shifts were 0.32 V off, where 0.25 was allowed and predicting no change gives 0.44. That supports a large change's direction, and not its size. The other quantities are unchecked. No measured shift was compared for Pr. No measured shift was compared for Zr.", "limits": "There is no silicon channel, gate metal or fixed charge, and the layer was put at the interface by hand. The potentials have no explicit long-range electrostatics. PET-MAD's energies favour large dipoles more than r²SCAN's do, so it probably exaggerates differences between layers. The slab's free faces can set its gap. The melt's height is fixed by an assumed volume for each oxide, which the added thickness mostly repeats.", "note": "This is one small glass. Its step scatters from glass to glass by 0.6 to 1.2 V, depending on the layer, so only the mean of many is a prediction. A state's shares are as our DFT code divides it among the atoms, and another division would give other shares.", "caution": "Some of these results are doubtful; see the notes after them.", "zero_of_the_shifts": "The blank only adds HfO₂ to HfO₂, which should shift nothing, yet its vacuum step lies 0.26 ± 0.05 V from that of the stack with no layer, for an unknown cause. So the zero of these shifts is unsure by about that much, and those from the blank were mostly more negative than the measured ones.", "threshold_shift_of_all_cells_V": {"mean": -0.411, "standard_error": 0.062, "cells": 128, "mean_from_the_stack_with_no_layer": -0.146}, "r2SCAN": {"vacuum_step_hafnia_less_silica_eV": 0.398, "slab_gap_eV": 3.677, "highest_filled_state_shares": {"O": 0.95, "Si": 0.0, "Hf": 0.04, "Pr": 0.0, "Zr": 0.0}, "lowest_empty_state_shares": {"O": 0.63, "Si": 0.23, "Hf": 0.0, "Pr": 0.14, "Zr": 0.0}, "threshold_shift_V": -1.982, "largest_force_left_eV_per_angstrom": 0.118, "dopants": {"Pr": {"effective_coordination_number": 5.2, "oxygen_bond_angstrom": 2.376, "share_of_its_oxygens_on_Si": 0.41, "share_of_its_oxygens_on_Hf": 0.55}, "Zr": {"effective_coordination_number": 5.26, "oxygen_bond_angstrom": 2.082, "share_of_its_oxygens_on_Si": 0.73, "share_of_its_oxygens_on_Hf": 0.18}}, "Si_O_Si_bridges": 41, "oxygens_on_one_Si": 14, "O_O_bonds": 0}, "structure_from_the_learned_potentials": {"cell_angstrom": [10.5, 10.5, 30.0], "elements": "O O Si O O O O Si O O O Si O O O Si O Si Si O O O O O O O Si O Si Si O O O Si O O Si O Si O Si O O O O Si O O Si O Si O O O O Si O O Si O O Si Si O O Si Si O Si Si O O O Hf O Hf O Hf Hf Hf Hf Hf O O O O O Hf O O O O O O O Hf O Hf O Hf O Hf O O Hf O Hf O Hf O O O Hf O O O O Hf O O O O O Hf O Hf Hf O O O Hf O Hf O O O O Hf O Hf O O O O O Pr Pr Zr O O O O Pr O O Pr O Pr O O O Zr O Pr O", "tags": "011101100111100111110100110110010101000001100110000011000111101100001101111222121222221211121211222122211122121111222122121211211211111122222121111111111111111111111", "positions_angstrom": [[8.967, 6.445, 8.537], [9.957, 2.057, 15.106], [8.802, 4.861, 12.317], [4.82, 6.994, 9.924], [9.405, 0.626, 8.424], [9.955, 4.581, 13.41], [9.242, 4.892, 10.717], [9.169, 3.607, 6.668], [5.308, 5.463, 5.71], [7.731, 1.142, 13.103], [8.064, 8.988, 12.829], [7.424, 7.628, 12.24], [3.564, 7.948, 12.045], [7.286, 8.563, 8.301], [1.901, 3.538, 7.95], [1.482, 1.81, 11.314], [8.926, 0.179, 11.028], [2.044, 4.295, 9.357], [9.984, 10.405, 9.798], [3.014, 9.238, 9.967], [4.008, 9.13, 7.79], [3.619, 4.72, 9.54], [6.119, 5.39, 8.142], [0.86, 5.498, 9.211], [5.534, 9.286, 10.878], [1.736, 0.836, 14.643], [3.455, 10.267, 8.786], [8.216, 6.323, 12.747], [4.242, 8.368, 10.63], [6.698, 5.622, 6.591], [3.082, 10.198, 5.628], [0.836, 0.624, 10.319], [2.336, 0.606, 7.962], [0.312, 1.274, 13.996], [7.866, 4.524, 6.243], [0.445, 2.035, 12.555], [9.377, 0.523, 6.797], [7.292, 7.122, 6.235], [1.704, 3.716, 6.348], [3.676, 7.601, 5.495], [1.979, 0.696, 6.367], [2.856, 1.366, 12.028], [5.988, 7.574, 12.972], [3.804, 6.419, 7.674], [4.608, 0.813, 9.308], [4.097, 6.611, 15.907], [8.001, 4.007, 16.067], [8.884, 2.026, 6.344], [8.414, 7.812, 9.212], [9.402, 3.874, 8.254], [4.685, 5.792, 8.866], [0.396, 0.261, 6.219], [1.629, 3.214, 10.499], [3.752, 1.668, 20.275], [2.661, 4.949, 5.785], [9.754, 5.168, 9.158], [0.123, 4.007, 5.986], [5.525, 2.333, 13.599], [6.79, 2.387, 12.547], [3.958, 7.436, 14.522], [7.684, 7.602, 10.625], [7.172, 8.71, 6.667], [2.654, 4.006, 16.061], [7.615, 3.788, 12.661], [8.358, 9.813, 6.298], [4.127, 9.036, 6.174], [3.829, 6.07, 6.092], [2.122, 2.226, 5.791], [4.531, 8.269, 13.283], [8.688, 10.444, 12.649], [5.762, 9.239, 6.001], [9.732, 8.817, 9.438], [0.43, 1.755, 20.575], [7.486, 3.132, 19.301], [4.135, 7.892, 16.937], [3.92, 9.43, 22.971], [0.418, 5.549, 24.451], [2.167, 1.594, 24.074], [4.002, 8.237, 19.05], [7.415, 4.186, 22.981], [5.768, 5.874, 20.413], [2.168, 6.846, 24.079], [9.158, 5.597, 22.499], [7.42, 7.994, 24.505], [9.156, 0.346, 22.487], [0.418, 7.992, 24.501], [5.826, 7.179, 18.803], [0.417, 4.183, 22.976], [7.362, 9.721, 20.82], [3.742, 3.444, 17.154], [6.854, 1.084, 16.179], [5.67, 8.316, 22.69], [9.178, 4.4, 18.89], [2.167, 5.596, 22.495], [0.41, 6.87, 20.207], [2.094, 0.401, 16.872], [7.415, 2.741, 24.503], [7.417, 9.432, 22.971], [9.164, 3.07, 22.687], [9.19, 5.866, 20.383], [9.167, 8.316, 22.687], [0.416, 9.431, 22.972], [7.412, 0.299, 24.445], [2.433, 6.968, 18.681], [7.428, 8.49, 19.176], [0.456, 9.752, 20.816], [9.163, 1.596, 24.073], [5.666, 3.07, 22.689], [2.076, 0.381, 20.273], [5.669, 5.598, 22.497], [7.444, 1.684, 20.656], [7.465, 7.015, 20.734], [0.384, 3.18, 19.176], [5.65, 9.733, 18.775], [3.919, 0.296, 24.444], [2.169, 3.067, 22.684], [0.418, 2.74, 24.496], [9.233, 0.507, 20.387], [5.665, 0.347, 22.485], [3.918, 7.991, 24.501], [0.352, 4.422, 20.859], [2.168, 8.317, 22.687], [8.791, 7.01, 18.648], [5.669, 6.845, 24.083], [5.775, 2.031, 18.776], [4.102, 3.31, 19.142], [5.665, 1.592, 24.074], [2.594, 9.755, 18.5], [2.166, 4.199, 19.109], [0.409, 0.299, 24.444], [5.609, 0.567, 20.314], [9.072, 9.736, 18.841], [2.159, 5.83, 20.357], [3.205, 3.228, 14.726], [0.544, 9.73, 16.6], [9.12, 1.902, 18.669], [7.414, 5.55, 24.461], [9.166, 6.847, 24.083], [3.914, 2.739, 24.503], [3.918, 4.183, 22.978], [2.165, 0.344, 22.491], [7.432, 4.428, 20.861], [3.917, 5.549, 24.453], [3.878, 9.666, 20.768], [1.579, 1.6, 18.343], [0.412, 7.692, 17.827], [6.609, 0.389, 9.763], [3.656, 1.324, 13.866], [4.084, 4.443, 20.814], [5.889, 4.504, 18.807], [3.898, 0.789, 15.986], [5.425, 5.689, 15.918], [5.61, 9.681, 16.089], [9.982, 10.411, 13.607], [6.395, 2.152, 11.042], [5.8, 3.095, 15.89], [2.79, 5.642, 16.013], [8.919, 0.385, 16.728], [1.1, 3.728, 16.45], [9.834, 6.099, 16.17], [4.596, 9.843, 13.748], [9.884, 4.258, 15.387], [3.988, 6.938, 20.627], [7.557, 6.245, 16.788], [7.537, 8.688, 16.924]]}, "structure_after_r2SCAN": {"cell_angstrom": [10.5, 10.5, 30.0], "elements": "O O Si O O O O Si O O O Si O O O Si O Si Si O O O O O O O Si O Si Si O O O Si O O Si O Si O Si O O O O Si O O Si O Si O O O O Si O O Si O O Si Si O O Si Si O Si Si O O O Hf O Hf O Hf Hf Hf Hf Hf O O O O O Hf O O O O O O O Hf O Hf O Hf O Hf O O Hf O Hf O Hf O O O Hf O O O O Hf O O O O O Hf O Hf Hf O O O Hf O Hf O O O O Hf O Hf O O O O O Pr Pr Zr O O O O Pr O O Pr O Pr O O O Zr O Pr O", "tags": "011101100111100111110100110110010101000001100110000011000111101100001101111222121222221211121211222122211122121111222122121211211211111122222121111111111111111111111", "positions_angstrom": [[8.967, 6.445, 8.537], [10.211, 2.029, 15.095], [8.97, 4.846, 12.342], [4.85, 7.005, 9.897], [9.405, 0.626, 8.424], [10.16, 4.59, 13.389], [9.293, 4.876, 10.716], [9.169, 3.607, 6.668], [5.308, 5.463, 5.71], [7.864, 1.103, 13.067], [8.185, 8.94, 12.869], [7.545, 7.588, 12.256], [3.65, 7.965, 12.026], [7.286, 8.563, 8.301], [1.901, 3.538, 7.95], [1.569, 1.781, 11.265], [8.977, 0.09, 11.013], [2.042, 4.3, 9.357], [10.024, 10.378, 9.776], [3.034, 9.23, 9.962], [4.008, 9.13, 7.79], [3.618, 4.728, 9.535], [6.119, 5.39, 8.142], [0.86, 5.498, 9.211], [5.592, 9.285, 10.833], [1.955, 0.807, 14.522], [3.455, 10.267, 8.786], [8.348, 6.296, 12.757], [4.289, 8.382, 10.604], [6.698, 5.622, 6.591], [3.082, 10.198, 5.628], [0.877, 0.599, 10.277], [2.336, 0.606, 7.962], [0.499, 1.238, 13.95], [7.866, 4.524, 6.243], [0.546, 1.999, 12.51], [9.377, 0.523, 6.797], [7.292, 7.122, 6.235], [1.704, 3.716, 6.348], [3.676, 7.601, 5.495], [1.979, 0.696, 6.367], [2.968, 1.348, 11.924], [6.087, 7.535, 12.907], [3.804, 6.419, 7.674], [4.608, 0.813, 9.308], [4.415, 6.584, 15.786], [8.288, 3.999, 16.062], [8.884, 2.026, 6.344], [8.414, 7.812, 9.212], [9.402, 3.874, 8.254], [4.685, 5.792, 8.866], [0.396, 0.261, 6.219], [1.644, 3.197, 10.47], [4.223, 1.684, 20.126], [2.661, 4.949, 5.785], [9.754, 5.168, 9.158], [0.123, 4.007, 5.986], [5.693, 2.343, 13.487], [6.99, 2.377, 12.491], [4.067, 7.426, 14.452], [7.742, 7.59, 10.636], [7.172, 8.71, 6.667], [2.96, 3.985, 16.0], [7.813, 3.755, 12.712], [8.358, 9.813, 6.298], [4.127, 9.036, 6.174], [3.829, 6.07, 6.092], [2.122, 2.226, 5.791], [4.656, 8.269, 13.236], [8.812, 10.393, 12.648], [5.762, 9.239, 6.001], [9.75, 8.804, 9.37], [0.88, 1.772, 20.414], [7.95, 3.13, 19.095], [4.596, 7.842, 16.819], [4.393, 9.44, 22.808], [0.891, 5.559, 24.288], [2.64, 1.604, 23.911], [4.427, 8.232, 18.914], [7.888, 4.196, 22.818], [6.215, 5.864, 20.261], [2.641, 6.856, 23.916], [9.631, 5.606, 22.336], [7.893, 8.004, 24.342], [9.629, 0.356, 22.324], [0.891, 8.002, 24.338], [6.268, 7.172, 18.661], [0.89, 4.193, 22.813], [7.814, 9.739, 20.666], [4.128, 3.416, 17.01], [7.202, 1.062, 16.014], [6.144, 8.326, 22.527], [9.65, 4.372, 18.728], [2.64, 5.605, 22.332], [0.807, 6.886, 20.056], [2.46, 0.384, 16.764], [7.888, 2.751, 24.34], [7.89, 9.442, 22.808], [9.637, 3.08, 22.524], [9.617, 5.848, 20.232], [9.64, 8.326, 22.524], [0.89, 9.441, 22.809], [7.885, 0.309, 24.282], [2.815, 7.044, 18.556], [7.853, 8.485, 19.066], [0.934, 9.766, 20.648], [9.636, 1.605, 23.91], [6.139, 3.079, 22.526], [2.547, 0.398, 20.128], [6.142, 5.608, 22.334], [7.91, 1.695, 20.457], [7.896, 7.03, 20.621], [0.856, 3.194, 19.001], [6.102, 9.743, 18.609], [4.392, 0.306, 24.281], [2.642, 3.076, 22.521], [0.891, 2.749, 24.333], [9.712, 0.503, 20.22], [6.138, 0.356, 22.322], [4.391, 8.001, 24.338], [0.817, 4.442, 20.694], [2.641, 8.326, 22.524], [9.153, 6.963, 18.514], [6.142, 6.855, 23.92], [6.22, 2.039, 18.595], [4.558, 3.316, 18.997], [6.139, 1.602, 23.911], [3.074, 9.786, 18.339], [2.637, 4.228, 18.972], [0.883, 0.308, 24.281], [6.07, 0.582, 20.147], [9.537, 9.656, 18.714], [2.571, 5.862, 20.202], [3.379, 3.219, 14.618], [0.908, 9.715, 16.501], [9.577, 1.853, 18.477], [7.888, 5.559, 24.298], [9.64, 6.856, 23.92], [4.388, 2.748, 24.34], [4.391, 4.193, 22.815], [2.638, 0.354, 22.328], [7.884, 4.422, 20.675], [4.391, 5.558, 24.29], [4.346, 9.673, 20.608], [2.058, 1.612, 18.223], [0.727, 7.684, 17.687], [6.649, 0.384, 9.729], [3.848, 1.334, 13.764], [4.582, 4.435, 20.657], [6.355, 4.523, 18.596], [4.21, 0.817, 15.822], [5.746, 5.673, 15.673], [5.948, 9.712, 15.965], [10.124, 10.382, 13.59], [6.68, 2.185, 10.959], [6.128, 3.063, 15.754], [3.112, 5.617, 15.982], [9.262, 0.298, 16.64], [1.412, 3.722, 16.464], [10.136, 6.105, 16.07], [4.807, 9.834, 13.669], [10.162, 4.257, 15.387], [4.427, 6.928, 20.468], [7.805, 6.246, 16.731], [7.919, 8.683, 16.74]]}, "notes_on_the_results": {"known_limit": "Where our DFT code holds a lanthanide's 4f shell in the core, it uses pslibrary's PAW files with an added f projector. That projector was set by agreement with VASP, so a repeat in VASP isn't wholly independent. "}, "run_times": ["melt and quench of 2 cells with the learned potential PET-MAD, 64 runs (165 atoms): 2,134 to 5,197 s each on 4 vCPUs (AMD EPYC, Intel Xeon).", "r²SCAN relaxation in our DFT code, 128 runs (165 atoms): 143 to 984 s each on 16 vCPUs (AMD EPYC, Intel Xeon).", "HSE06 single point in our DFT code, 4 runs (165 atoms): 661 to 1,002 s each on 16 vCPUs (AMD EPYC, Intel Xeon)."]}